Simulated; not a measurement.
{"formula": "NiPtP", "space_group": "Pmn2_1", "property": "electric field gradients and quadrupole couplings", "method": {"name": "r²SCAN", "program": "our DFT code", "known_error": "In our tests on 74 crystals, 83 quadrupole couplings of various elements lay typically 10% from the measured ones, and within 25% four times in five, though small ones can be far off."}, "notes": ["The gradients are for atoms at rest. Vzz is the tensor's principal value of largest size. A coupling is the size of eQVzz/h, for the isotope's tabulated quadrupole moment Q (Stone, IAEA, INDC(NDS)-0833, 2021).", "Spin–orbit coupling is left out, which can move the gradients at and beside Pt. In our tests it moved some heavy elements' by next to nothing, and Bi's in Bi₂Se₃ by over half.", "The gradient at Ni is less sure than the known error says. In our repeats of gradients over 0.3 × 10²¹ V/m² that passed our other checks, our DFT code's and VASP's sizes differed by over a quarter at 17 of 48 sites of Ni and 12 of 44 of Ir, against 4% of all others."], "caution": "Some of these results are doubtful; see the notes after them.", "structure": {"cell": {"a": 3.464, "b": 5.847, "c": 4.002}, "sites": [["Ni", "2a", 0, 0.0364, 0], ["Pt", "2a", 0, 0.5905, 0.2755], ["P", "2a", 0, 0.2154, 0.4832]], "relaxed_in": "r²SCAN", "starting_structure": "a calculated one from the Alexandria database"}, "values": {"sites": {"Ni": {"Vzz_1e21_V_per_m2": -1.17, "asymmetry": 0.31, "Vzz_axis": "towards a neighbouring P", "isotope": "61Ni", "quadrupole_coupling_size_MHz": 4.6, "highest_NQR_line_MHz": 2.34}, "Pt": {"Vzz_1e21_V_per_m2": null}, "P": {"Vzz_1e21_V_per_m2": -1.51, "asymmetry": 0.03}}}, "ground_state": {"method": "r²SCAN", "program": "our DFT code", "energy_above_hull_meV_per_atom": 69, "magnetic_order": "none"}, "notes_on_the_results": {"notes": ["In 10²¹ V/m², Vzz comes out as +7.28 (asymmetry 0.77) at Pt. That isn't given as a value, since it's what is left of large parts that cancel, on which our codes have disagreed.", "By Löwdin's projections, Ni's d orbitals hold 8.90 electrons, and dxy + dx²−y² − (dxz + dyz)/2 − dz² is +0.03, with z along the axis of Vzz. These counts move charge from anions to cations, so they compare only between sites with like neighbours, and to about 0.03 electron. A positive imbalance makes Vzz more positive, but uneven p orbitals, which aren't counted, often outweigh it.", "At P, a coarser mesh of k-points may change the gradient by up to a quarter, or by 0.04 × 10²¹ V/m² where it is small."]}, "run_times": {"this_property": ["Our DFT code, r²SCAN single point with electric field gradients (6 atoms, 4,760 k-points): 44 s on 16 vCPUs (Intel Xeon).", "Our DFT code, r²SCAN single point with electric field gradients (6 atoms, 2,288 k-points): 2.1 min on 4 vCPUs (Intel Xeon).", "Our DFT code, r²SCAN single point (6 atoms, 1,080 k-points): 66 s on 4 vCPUs (Intel Xeon).", "Together these used 25 vCPU-minutes."]}}